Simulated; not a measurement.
{"molecule": "YF", "what": "The cross section and rate for the ionisation of yttrium monofluoride by electrons, with its polarisability, in the gas", "formula": "FY", "about": "Each species is calculated as one molecule in vacuum, in its lowest form found. Molecules are chosen to fill series, and some have never been made.", "series": ["The ions of MF, in the gas", "The ions of YX, in the gas", "The ions of YFₙ, in the gas"], "method": {"structure": "The lowest form found of the neutral, a singlet, from starts that the learned potential OrbMol-v2 proposed. It was relaxed in ωB97X-D3(BJ), in PySCF.", "cross_section": "The binary-encounter-Bethe (BEB) model of Kim and Rudd (Phys. Rev. A 50, 3954), a formula with no fitted constant, on the binding and kinetic energies of Hartree–Fock orbitals from PySCF 2.15.1. Those are in def2-TZVP. The level with the largest share (100%) of the orbital that ωB97X-D3(BJ)'s ion lacks is moved to ωB97M-V's vertical ionisation energy, as is any that lies above that, and the others keep Hartree–Fock's energies, which are often too deep. The rates depend strongly on those levels, so they're rougher than the peak. It's the total over all the ions that a collision gives, but leaves out excitation followed by autoionisation. Orbitals of like energies are listed together. Atoms beyond Ne have that basis uncontracted, and SBKJC core potentials, after Huo and Kim (Chem. Phys. Lett. 319, 576). Ionisation from those cores is left out.", "on_G₀W₀'s_levels": "The same sum, on ωB97X-D3(BJ)'s orbitals in that basis, with their binding energies from PySCF's G₀W₀ (density-fitted, by analytic continuation), and with no level moved. Each estimates a band of the photoelectron spectrum, without spin–orbit coupling, though beyond about 20 eV a real band often breaks up into satellites. Levels that DFT puts deeper than 40 eV only keep DFT's energies, and are marked so. A level's make-up is Löwdin's, in the free atoms' orbitals.", "dipole_and_polarisability": "ωB97M-V without its VV10 term, in PySCF, with all electrons in x2c-TZVPPall and diffuse functions. The polarisability is the electronic part alone, from the dipole in small static fields."}, "checks_against_measurements": ["On 1 measured peak cross section of a transition metal's compound, BEB on Hartree–Fock's levels is off by 0.30 Å² (2.0%), but that is too few to judge. BEB on G₀W₀'s levels is off by 9.7%.", "The rates, and the cross sections away from the peak, aren't checked.", "On 23 measured first photoelectron bands of transition metals' compounds (mostly closed shells), G₀W₀ is off by a mean of 0.25 eV (2.6%) and at most 0.7 eV, which passes the limit of 5% that was set beforehand. Their deeper levels aren't checked.", "On 16 measured polarisabilities (of hydrides, halides, three metallocenes and OsO4), ωB97M-V is off by a mean of 0.31 Å³ (3.6%), which passes the limit of 6% that was set beforehand, as do its trends. It had no case like this one, so this counts as unchecked."], "vertical_ionisation_energy_eV": {"ωB97M-V": 6.68, "PBE0-D3(BJ)": 6.51, "r²SCAN-D4": 6.22, "B2GP-PLYP-D3(BJ)": 6.61, "CCSD(T)": 6.73}, "Hartree–Fock_orbitals_[binding_eV,kinetic_eV,electrons]": [[6.0, 8.2, 2, "moved to the ionisation energy"], [16.6, 80.5, 6], [36.1, 54.9, 2], [37.1, 36.8, 4], [42.3, 89.2, 2], [62.7, 24.6, 2], [714.1, 1013.4, 2]], "BEB_cross_section_Å²": {"8 eV": 0.94, "10 eV": 2.21, "12 eV": 3.16, "15 eV": 4.11, "20 eV": 5.14, "30 eV": 6.11, "50 eV": 6.46, "70 eV": 6.34, "100 eV": 5.92, "200 eV": 4.58, "500 eV": 2.71, "1000 eV": 1.65}, "its_peak": {"eV": 52, "Å²": 6.46}, "BEB_rate_coefficient_for_Maxwellian_electrons_m³_per_s": {"kT = 2 eV": {"value": 2.2e-15, "with_the_methods'_highest_and_lowest_ionisation_energies": [2.1e-15, 3.1e-15]}, "kT = 3 eV": {"value": 8.6e-15, "with_the_methods'_highest_and_lowest_ionisation_energies": [8.3e-15, 1.1e-14]}, "kT = 5 eV": {"value": 2.9e-14, "with_the_methods'_highest_and_lowest_ionisation_energies": [2.8e-14, 3.5e-14]}, "kT = 10 eV": {"value": 8.2e-14, "with_the_methods'_highest_and_lowest_ionisation_energies": [8e-14, 9.5e-14]}}, "on_G₀W₀'s_levels": {"G₀W₀_levels_[binding_eV,kinetic_eV,electrons,make-up]": [[6.5, 9.5, 2, "87% Y 5s"], [14.5, 81.1, 6, "91% F 2p"], [32.5, 76.8, 2, "51% Y 4p, 44% F 2s"], [34.5, 36.8, 4, "100% Y 4p"], [36.8, 68.6, 2, "49% F 2s, 46% Y 4p"], [55.5, 24.7, 2, "99% Y 4s", "DFT's"], [672.7, 1012.9, 2, "100% F 1s", "DFT's"]], "BEB_cross_section_Å²": {"8 eV": 1.09, "10 eV": 2.36, "12 eV": 3.3, "15 eV": 4.28, "20 eV": 5.53, "30 eV": 6.61, "50 eV": 7.12, "70 eV": 7.02, "100 eV": 6.57, "200 eV": 5.1, "500 eV": 3.01, "1000 eV": 1.84}, "its_peak": {"eV": 53, "Å²": 7.12}, "BEB_rate_coefficient_for_Maxwellian_electrons_m³_per_s": {"kT = 2 eV": 2.4e-15, "kT = 3 eV": 9.3e-15, "kT = 5 eV": 3.1e-14, "kT = 10 eV": 8.8e-14}, "agreement": "Its first level, at 6.49 eV, is 3% below ωB97M-V's vertical ionisation energy. Its peak is 10% above that on Hartree–Fock's levels, and its rate at kT = 3 eV is 8% above theirs."}, "in_ωB97M-V": {"dipole_moment_D": 2.02, "mean_polarisability_Å³": 17.5}, "atoms_in_ωB97X-D3(BJ)_Å": "Y 0.000 0.000 0.000; F 0.276 0.647 1.810", "run_times": ["ωB97X-D3(BJ) relaxations of a neutral species, with its vibrations, and its single points in four functionals and with spin–orbit coupling, and its ions at that structure, its Hartree–Fock orbitals and its dipole in small fields, in PySCF (2 atoms): 151 s on 4 vCPUs (AMD EPYC).", "ωB97X-D3(BJ) single points of a neutral and its cation, with the neutral's Hartree–Fock orbitals and G0W0 levels, in PySCF (2 atoms): 10 s on 4 vCPUs (AMD EPYC)."]}